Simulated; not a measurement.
{"formula": "Sc2O3", "space_group": "Ia-3", "property": "a dopant's or impurity's charge states, levels and formation energy", "of": {"defect": "Cu on Sc's site", "site": ["Sc", "8a", 0, 0, 0]}, "series": ["Guests on Sc's site in Sc2O3 (Ia-3)", "Cu on Sc's site in different crystals"], "results": {"r²SCAN": {"method": {"name": "r²SCAN supercell at one k-point, searched from several starting structures in PBEsol, with more supplied afterwards, corrected for its size, and set against HSE06's band edges, with the energies of the states that are stable or nearly so from a larger supercell of 160 atoms", "program": "VASP 6.6.1 for the supercells and the alignment of the band edges, and our DFT code for the host's permittivities, gap in HSE06 and competing phases, with our own scripts for the search, the relaxations and the size correction", "known_error": "As it's run here, against 45 measured levels of 3d metals on a site (19 in Si or Ge), this method was 0.21 eV off on average, or 17% of the gap (101% at worst), and mostly too high, where guessing mid-gap is 24% off. Any that it didn't find in the gap (8) count as at its edge. That missed our pass mark, since it often mistook the change from one guest to another. As it's run here, 30 levels of 3d metals were 0.19 eV from measured ones on average, or 22% of their mean depth, and mostly too high. Any that it didn't find in the gap (1) count as at its edge. The tests of the method as it's run here weren't blind: the calculation, and our rules for which values count, were refined after results on those cases had been seen, though nothing was fitted to them. With earlier builds and no larger supercell, a blind test passed our mark on 28 levels of Ti to Cu, nearly all in tetrahedral semiconductors, whose depths were 0.18 eV from measured ones on average (21% of the mean depth), though both in gaps of over 3.5 eV were 0.8 eV too high. Formation energies were checked only for 8 interstitial 3d metals in Si, and were 0.43 eV (16%) from measured ones on average, and mostly too low.", "formation_energies": "They are VASP's, all raised by 0.02 eV, which is our DFT code's difference from it on single points at a charge of −1, each with its own elements. That is because VASP's PAW files here are lighter."}, "values": {"host_band_gap_in_HSE06_eV": 5.69, "stable_charges": [2, 1, 0, -1, -2], "transition_levels": [{"charges": "+2/+1", "above_valence_band_eV": 0.54, "below_conduction_band_eV": 5.16}, {"charges": "+1/0", "above_valence_band_eV": 0.82, "below_conduction_band_eV": 4.87}, {"charges": "0/-1", "above_valence_band_eV": 2.28, "below_conduction_band_eV": 3.42}, {"charges": "-1/-2", "above_valence_band_eV": 3.77, "below_conduction_band_eV": 1.93}], "formation_energy_with_fermi_level_at_valence_band_top_eV": {"+2": -0.06, "+1": 0.47, "0": 1.29, "-1": 3.57, "-2": 7.34}, "formation_energy_with_fermi_level_in_mid_gap_eV": 0.72, "growth_for_these_energies": {"favours_the_defect": "most", "chemical_potentials_from_elements_at_0_K_eV": {"Cu": -0.47, "Sc": -8.01}, "in_equilibrium_with": ["O₂ gas at 1000 K and 1 bar", "solid CuO from the Materials Project"]}, "unpaired_electrons": {"+2": 0, "+1": 1, "0": 2, "-1": 1, "-2": 0}, "capture_of_a_carrier": {"charge_before": 0, "captures": "electron", "zero_phonon_line_eV": 3.42, "relaxation_energy_eV": 0.96, "mean_phonon_energy_meV": 62, "huang_rhys_factor": 15.4, "classical_barrier_to_nonradiative_capture_eV": 1.57, "emission_peak_if_radiative_eV": 2.46, "emission_width_at_300_K_eV": 0.63}}, "bader_charges": {"method": "Bader's partition of r²SCAN's density in our DFT code, on VASP's structures and spins, in units of e. They are usually much smaller than formal charges.", "by_the_cell's_charge": {"+2": {"guest": 1.54, "atom_that_it_replaces": 2.1, "nearest_neighbours": [{"element": "O", "count": 6, "mean_charge": -1.15, "in_the_perfect_crystal": -1.4}]}, "+1": {"guest": 1.49, "atom_that_it_replaces": 2.1, "nearest_neighbours": [{"element": "O", "count": 6, "mean_charge": -1.22, "in_the_perfect_crystal": -1.4}]}, "0": {"guest": 1.45, "atom_that_it_replaces": 2.1, "nearest_neighbours": [{"element": "O", "count": 6, "mean_charge": -1.3, "in_the_perfect_crystal": -1.4}]}, "−1": {"guest": 1.22, "atom_that_it_replaces": 2.1, "nearest_neighbours": [{"element": "O", "count": 6, "mean_charge": -1.35, "in_the_perfect_crystal": -1.4}]}, "−2": {"guest": 0.71, "atom_that_it_replaces": 2.1, "nearest_neighbours": [{"element": "O", "count": 3, "mean_charge": -1.36, "in_the_perfect_crystal": -1.4}]}}}, "second_code": {"method": "Our DFT code repeated the stable states in r²SCAN as single points on VASP's structures and spins, with its own PAW files and its own energies of the elements. It then searched each for a lower electronic state, with the spin free and the atoms held. The structures, the band edges, any change in a larger supercell and any hydrogen-like estimate are taken from the first calculation, so those aren't checked.", "levels_above_valence_band": {"(+2/+1)": {"VASP_eV": 0.54, "dft_eV": 0.56, "difference_as_percent_of_the_gap": 0.4}, "(+1/0)": {"VASP_eV": 0.82, "dft_eV": 0.84, "difference_as_percent_of_the_gap": 0.3}, "(0/−1)": {"VASP_eV": 2.28, "dft_eV": 2.29, "difference_as_percent_of_the_gap": 0.2}, "(−1/−2)": {"VASP_eV": 3.77, "dft_eV": 3.76, "difference_as_percent_of_the_gap": -0.1}}, "formation_energy_from_the_elements_in_mid_gap": {"VASP_eV": 8.24, "dft_eV": 8.26, "difference_as_percent": 0.2}, "search_by_charge": {"+2": "It found no state more than 0.05 eV lower.", "+1": "It found no state more than 0.05 eV lower.", "0": "It found no state more than 0.05 eV lower.", "−1": "It found no state more than 0.05 eV lower.", "−2": "It found no state more than 0.05 eV lower."}}, "g0w0": {"method": "Our DFT code ran G₀W₀ from r²SCAN, without spin–orbit coupling, on the host's own cell, with a k-mesh of 2×2×2, and on the defect's closed shells, with the supercell's 80 sites and one k-point. A closed shell's quasiparticle gives the level with the atoms held, and our own code corrects that for the cell's size, taking its charge as a point. VASP's energy of the relaxation that follows is added where an electron leaves, and subtracted where one arrives. A level that takes several electrons at once is the mean of its steps. These levels weren't converged in the cell's size or checked against measurements, and a d or f level can depend strongly on the functional from which G₀W₀ starts.", "host's_gap_eV": 6.34, "levels": {"(+2/+1)": {"r²SCAN's_level_as_percent_of_HSE06's_gap": 9, "doubt": "Our DFT code warned of this quasiparticle, or it mixes several of r²SCAN's orbitals.", "G₀W₀'s_level_above_its_valence_band_eV": 0.55, "as_percent_of_its_gap": 9, "steps": [{"from_charge": 2, "to_charge": 1, "G₀W₀'s_level_with_the_atoms_held_eV": 1.13, "r²SCAN's_relaxation_energy_eV": 0.57, "change_in_a_larger_supercell_eV": -0.01}]}, "(−1/−2)": {"r²SCAN's_level_as_percent_of_HSE06's_gap": 66, "G₀W₀'s_level_above_its_valence_band_eV": 4.61, "as_percent_of_its_gap": 73, "steps": [{"from_charge": -2, "to_charge": -1, "G₀W₀'s_level_with_the_atoms_held_eV": 3.02, "r²SCAN's_relaxation_energy_eV": 1.59, "change_in_a_larger_supercell_eV": -0.01}]}}}}, "HSE06": {"method": {"name": "HSE06 supercell at one k-point, with the atoms relaxed from where r²SCAN left them after a search in PBEsol, and also from where the other hybrid did, and from the structures that were supplied afterwards, and corrected for its size, with r²SCAN's changes of energy in a larger supercell of 160 atoms", "program": "Our DFT code, after the semilocal runs in VASP 6.6.1, with our own scripts for the search, the relaxations and the size correction", "known_error": "As it's run here, against 45 measured levels of 3d metals on a site (19 in Si or Ge), this method was 0.18 eV off on average, or 16% of the gap (101% at worst), where guessing mid-gap is 24% off. Any that it didn't find in the gap (7) count as at its edge. That missed our pass mark, since it often mistook the change from one guest to another. As it's run here, 30 levels of 3d metals were 0.18 eV from measured ones on average, or 21% of their mean depth. Any that it didn't find in the gap (5) count as at its edge. The tests of the method as it's run here weren't blind: the calculation, and our rules for which values count, were refined after results on those cases had been seen, though nothing was fitted to them."}, "values": {"host_band_gap_eV": 5.71, "stable_charges": null, "transition_levels": [{"charges": "0/-1", "above_valence_band_eV": 1.77, "below_conduction_band_eV": 3.94}, {"charges": "-1/-2", "above_valence_band_eV": 3.92, "below_conduction_band_eV": 1.79}], "capture_of_a_carrier": {"charge_before": -2, "captures": "hole", "zero_phonon_line_eV": 3.92, "relaxation_energy_eV": 1.75, "mean_phonon_energy_meV": 47, "huang_rhys_factor": 37.0, "classical_barrier_to_nonradiative_capture_eV": 0.67, "emission_peak_if_radiative_eV": 2.17, "emission_width_at_300_K_eV": 0.8}}}, "DD-RSH-CAM": {"method": {"name": "DD-RSH-CAM supercell at one k-point, with the atoms relaxed from where r²SCAN left them after a search in PBEsol, and also from where the other hybrid did, and from the structures that were supplied afterwards, and corrected for its size, with r²SCAN's changes of energy in a larger supercell of 160 atoms", "program": "Our DFT code, after the semilocal runs in VASP 6.6.1, with our own scripts for the search, the relaxations and the size correction", "known_error": "As it's run here, against 42 measured levels of 3d metals on a site (19 in Si or Ge), this method was 0.23 eV off on average, or 19% of the gap (89% at worst), where guessing mid-gap is 24% off. Any that it didn't find in the gap (7) count as at its edge. That missed our pass mark, since it often mistook the change from one guest to another. It gave no value for 3 more. As it's run here, 27 levels of 3d metals were 0.44 eV from measured ones on average, or 51% of their mean depth. We count that as a miss. Any that it didn't find in the gap (7) count as at its edge. It gave no value for 3 more, which may be the harder ones. The tests of the method as it's run here weren't blind: the calculation, and our rules for which values count, were refined after results on those cases had been seen, though nothing was fitted to them."}, "values": {"host_band_gap_eV": 7.28, "stable_charges": null, "transition_levels": [{"charges": "0/-1", "above_valence_band_eV": 2.13, "below_conduction_band_eV": 5.14}, {"charges": "-1/-2", "above_valence_band_eV": 5.76, "below_conduction_band_eV": 1.51}], "capture_of_a_carrier": {"charge_before": 0, "captures": "electron", "zero_phonon_line_eV": 5.14, "relaxation_energy_eV": 1.48, "mean_phonon_energy_meV": 70, "huang_rhys_factor": 21.1, "classical_barrier_to_nonradiative_capture_eV": 2.26, "emission_peak_if_radiative_eV": 3.66, "emission_width_at_300_K_eV": 0.81}}}}, "agreement": "This defect has no settled list of stable charges in HSE06 or DD-RSH-CAM, so the functionals aren't compared on those, or on whether it has donor or acceptor levels. Of the levels that can be compared, (−1/−2) differs most: r²SCAN, HSE06 and DD-RSH-CAM put it 66%, 69% and 79% of the way up their gaps, and differ by 13% of the gap. These results aren't independent: they share the structures that were supplied, the hybrids otherwise start from r²SCAN's structures and spins, or from each other's, and try no other charge, and r²SCAN takes HSE06's band edges. At a charge of +2 their spins differ, with a net moment of 0 μB in r²SCAN, 2 μB in HSE06 and 2 μB in DD-RSH-CAM.", "formation_energy_from_the_elements_in_mid_gap": {"about": "The guest comes from its element at 0 K, and any atom that it replaces returns to its own, so no compound limits their chemical potentials. The Fermi level is in the middle of HSE06's gap, and each method has its own lowest charge there. The elements have r²SCAN's structures and magnetic orders in each method, but for weak moments and moves worth under 0.05 eV, and any change that r²SCAN found in a larger supercell is added in each, unless the notes on HSE06 say otherwise. Unless it's noted otherwise, the r²SCAN and rev-vdW-DF2 values are VASP's, shifted by our DFT code's difference from it on single points in r²SCAN. The HSE06 value comes from the same code and supercells as its levels, with no dispersion forces. The rev-vdW-DF2 value comes from single points in VASP on r²SCAN's structures and spins, at each charge within 0.5 eV of the lowest in r²SCAN. HSE06's and rev-vdW-DF2's formation energies haven't been checked against measurements. HSE06's value rests on elemental Sc, and a hybrid is poorly suited to a metal with partly filled d bands.", "r²SCAN": {"program": "VASP, shifted towards our DFT code", "charge": -1, "energy_eV": 8.26}, "HSE06": {"program": "our DFT code", "charge": -1, "energy_eV": 8.11, "by_charge_with_fermi_level_at_valence_band_top_eV": {"0": 9.19, "−1": 10.96, "−2": 14.88}}, "rev-vdW-DF2": {"program": "VASP, shifted towards our DFT code", "charge": -1, "energy_eV": 8.12}, "agreement": {"on_the_sign": "they agree", "spread_eV": 0.15, "spread_as_percent_of_the_mean_size": 2}}, "explaining_quantities": {"about": "These are for the first supercell, and the charges that came out stable, except those whose energy is only an estimate. Each functional relaxes from the last one's structure, and stops once it's predicted to gain under 8 meV more (16 in r²SCAN, after its first step), so distances may be a few hundredths of an Å off its own minimum, or still the last one's. One k-point can split bonds that should be equal, by as much as 6% for a soft centre in a narrow gap, and so a splitting of that size doesn't show a real distortion. A guest's move off its site may be false too. Orbitals are Kohn–Sham ones at the supercell's one k-point, which misses the band edges, and count from that functional's own valence-band top with no correction for the cell's charge, so they aren't transition levels. The nearest atoms needn't all be bonded.", "host_band_edges_on_r²SCAN's_structure_with_the_mean_potentials_aligned": {"r²SCAN": {"valence_band_top_eV": 0.0, "conduction_band_bottom_eV": 4.45}, "HSE06": {"valence_band_top_eV": -0.68, "conduction_band_bottom_eV": 5.02}}, "host_static_permittivity_in_r²SCAN_principal_values": [15.6, 15.6, 15.6], "r²SCAN": {"moments_and_shares": "within VASP's atomic spheres", "nearest_atoms_of_the_replaced_atom_Å": {"O": [2.12, 2.12, 2.12, 2.12, 2.12, 2.12]}, "by_charge": {"+2": {"nearest_atoms_Å": {"O": [1.95, 1.95, 1.95, 1.95, 1.95, 1.96]}, "guest_off_its_site_Å": 0.0, "largest_move_of_a_host_atom_Å": 0.18, "the_cell's_moment_μB": 0, "highest_filled_orbital": {"eV": -0.13, "percent_on_the_guest": 1}, "lowest_empty_orbital": {"eV": 0.35, "percent_on_the_guest": 33}}, "+1": {"nearest_atoms_Å": {"O": [1.95, 1.95, 1.95, 1.95, 2.1, 2.11]}, "guest_off_its_site_Å": 0.0, "largest_move_of_a_host_atom_Å": 0.18, "the_cell's_moment_μB": 1, "moment_on_the_guest_μB": 0.45, "highest_filled_orbital": {"eV": 0.0, "percent_on_the_guest": 16}, "lowest_empty_orbital": {"eV": 0.47, "percent_on_the_guest": 34}}, "0": {"nearest_atoms_Å": {"O": [2.05, 2.05, 2.05, 2.05, 2.05, 2.05]}, "guest_off_its_site_Å": 0.0, "largest_move_of_a_host_atom_Å": 0.07, "the_cell's_moment_μB": 2, "moment_on_the_guest_μB": 0.94, "highest_filled_orbital": {"eV": 0.09, "percent_on_the_guest": 19}, "lowest_empty_orbital": {"eV": 1.58, "percent_on_the_guest": 54}}, "-1": {"no_atom_moved_in_this_functional": true, "nearest_atoms_Å": {"O": [2.06, 2.06, 2.08, 2.09, 2.32, 2.34]}, "guest_off_its_site_Å": 0.01, "largest_move_of_a_host_atom_Å": 0.22, "the_cell's_moment_μB": 1, "moment_on_the_guest_μB": 0.67, "highest_filled_orbital": {"eV": 1.43, "percent_on_the_guest": 68}, "lowest_empty_orbital": {"eV": 2.5, "percent_on_the_guest": 71}}, "-2": {"nearest_atoms_Å": {"O": [2.0, 2.0, 2.01, 2.77, 2.79, 2.8]}, "guest_off_its_site_Å": 0.8, "largest_move_of_a_host_atom_Å": 0.22, "the_cell's_moment_μB": 0, "highest_filled_orbital": {"eV": 2.58, "percent_on_the_guest": 86}, "lowest_empty_orbital": {"eV": 4.73, "percent_on_the_guest": 0}}}}, "HSE06": {"moments_and_shares": "Hirshfeld's and Voronoi's, in our DFT code", "nearest_atoms_of_the_replaced_atom_Å": {"O": [2.12, 2.12, 2.12, 2.12, 2.12, 2.12]}, "by_charge": {"+2": {"is_settled": false, "nearest_atoms_Å": {"O": [1.9, 1.91, 1.97, 1.99, 2.05, 2.08]}, "guest_off_its_site_Å": 0.3, "largest_move_of_a_host_atom_Å": 0.79, "the_cell's_moment_μB": 2, "moment_on_the_guest_μB": 1.05, "highest_filled_orbital": {"eV": -0.08, "percent_on_the_guest": 1}, "lowest_empty_orbital": {"eV": 2.59, "percent_on_the_guest": 51}}, "0": {"is_settled": false, "nearest_atoms_Å": {"O": [2.05, 2.05, 2.05, 2.05, 2.05, 2.05]}, "guest_off_its_site_Å": 0.0, "largest_move_of_a_host_atom_Å": 0.08, "the_cell's_moment_μB": 2, "moment_on_the_guest_μB": 1.05, "highest_filled_orbital": {"eV": -0.02, "percent_on_the_guest": 1}, "lowest_empty_orbital": {"eV": 2.87, "percent_on_the_guest": 51}}, "-1": {"is_settled": false, "nearest_atoms_Å": {"O": [2.06, 2.06, 2.08, 2.09, 2.32, 2.33]}, "guest_off_its_site_Å": 0.01, "largest_move_of_a_host_atom_Å": 0.21, "the_cell's_moment_μB": 1, "moment_on_the_guest_μB": 0.76, "highest_filled_orbital": {"eV": 0.69, "percent_on_the_guest": 34}, "lowest_empty_orbital": {"eV": 4.47, "percent_on_the_guest": 72}}, "-2": {"is_settled": false, "nearest_atoms_Å": {"O": [2.03, 2.04, 2.04, 2.78, 2.79, 2.8]}, "guest_off_its_site_Å": 0.75, "largest_move_of_a_host_atom_Å": 0.27, "the_cell's_moment_μB": 0, "highest_filled_orbital": {"eV": 2.15, "percent_on_the_guest": 77}, "lowest_empty_orbital": {"eV": 6.0, "percent_on_the_guest": 0}}}}, "DD-RSH-CAM": {"moments_and_shares": "Hirshfeld's and Voronoi's, in our DFT code", "nearest_atoms_of_the_replaced_atom_Å": {"O": [2.12, 2.12, 2.12, 2.12, 2.12, 2.12]}, "by_charge": {"+2": {"is_settled": false, "nearest_atoms_Å": {"O": [1.89, 1.89, 1.95, 1.97, 2.03, 2.05]}, "guest_off_its_site_Å": 0.29, "largest_move_of_a_host_atom_Å": 0.8, "the_cell's_moment_μB": 2, "moment_on_the_guest_μB": 1.32, "highest_filled_orbital": {"eV": -0.09, "percent_on_the_guest": 0}, "lowest_empty_orbital": {"eV": 4.99, "percent_on_the_guest": 61}}, "0": {"is_settled": false, "nearest_atoms_Å": {"O": [2.02, 2.02, 2.02, 2.02, 2.02, 2.02]}, "guest_off_its_site_Å": 0.0, "largest_move_of_a_host_atom_Å": 0.11, "the_cell's_moment_μB": 2, "moment_on_the_guest_μB": 1.34, "highest_filled_orbital": {"eV": -0.01, "percent_on_the_guest": 1}, "lowest_empty_orbital": {"eV": 5.28, "percent_on_the_guest": 62}}, "-1": {"is_settled": false, "nearest_atoms_Å": {"O": [2.07, 2.07, 2.09, 2.1, 2.31, 2.32]}, "guest_off_its_site_Å": 0.01, "largest_move_of_a_host_atom_Å": 0.2, "the_cell's_moment_μB": 1, "moment_on_the_guest_μB": 0.88, "highest_filled_orbital": {"eV": 0.31, "percent_on_the_guest": 12}, "lowest_empty_orbital": {"eV": 7.54, "percent_on_the_guest": 0}}, "-2": {"is_settled": false, "nearest_atoms_Å": {"O": [2.08, 2.08, 2.09, 2.69, 2.69, 2.69]}, "guest_off_its_site_Å": 0.61, "largest_move_of_a_host_atom_Å": 0.26, "the_cell's_moment_μB": 0, "highest_filled_orbital": {"eV": 1.7, "percent_on_the_guest": 70}, "lowest_empty_orbital": {"eV": 7.56, "percent_on_the_guest": 0}}}}}, "structure": {"host": {"relaxed_in": "r²SCAN", "relaxed_by": "our DFT code", "cell": {"a": 9.834}, "sites": [["Sc", "8a", 0, 0, 0], ["Sc", "24d", 0.2859, 0, 0.25], ["O", "48e", 0.0955, 0.1415, 0.6312]], "starting_structure": "a measured one from the Crystallography Open Database"}, "defect_in_r²SCAN": {"supercell_vectors_Å": [[0.0, 0.0, -9.834], [0.0, 9.834, 0.0], [9.834, 0.0, 0.0]], "the_16_nearest_atoms_from_the_guest_by_charge_Å": {"+2": [["O", -1.23, 0.83, -1.27], ["O", 1.23, -0.82, 1.27], ["O", 0.83, -1.27, -1.23], ["O", -1.27, -1.23, 0.83], ["O", 1.27, 1.23, -0.83], ["O", -0.83, 1.27, 1.23], ["Sc", 2.09, 0.03, -2.46], ["Sc", -2.46, 2.09, 0.03], ["Sc", 0.03, -2.46, 2.09], ["Sc", -2.09, -0.02, 2.46], ["Sc", -0.02, 2.46, -2.09], ["Sc", 2.46, -2.09, -0.02], ["Sc", -2.81, -0.05, -2.47], ["Sc", -2.47, -2.81, -0.05], ["Sc", -0.05, -2.47, -2.81], ["Sc", 2.81, 0.05, 2.47]], "+1": [["O", -1.23, 0.82, -1.26], ["O", 1.23, -0.83, 1.26], ["O", 1.28, 1.21, -0.83], ["O", -1.28, -1.21, 0.83], ["O", -0.91, 1.37, 1.3], ["O", 0.92, -1.38, -1.3], ["Sc", -0.02, 2.44, -2.08], ["Sc", 0.02, -2.44, 2.07], ["Sc", -2.08, 0.01, 2.46], ["Sc", -2.45, 2.09, 0.04], ["Sc", 2.08, -0.01, -2.46], ["Sc", 2.45, -2.09, -0.04], ["Sc", 2.45, 2.8, 0.04], ["Sc", 2.8, 0.04, 2.46], ["Sc", -2.8, -0.04, -2.46], ["Sc", -2.45, -2.81, -0.04]], "0": [["O", -1.35, -1.26, 0.89], ["O", 1.35, 1.27, -0.89], ["O", -0.89, 1.35, 1.27], ["O", 1.27, -0.89, 1.35], ["O", 0.89, -1.35, -1.27], ["O", -1.27, 0.89, -1.35], ["Sc", 0.01, -2.43, 2.08], ["Sc", 2.08, 0.01, -2.44], ["Sc", -2.08, -0.01, 2.43], ["Sc", -2.44, 2.08, 0.01], ["Sc", 2.43, -2.08, -0.01], ["Sc", -0.01, 2.44, -2.08], ["Sc", 2.8, 0.02, 2.45], ["Sc", -2.8, -0.02, -2.45], ["Sc", 2.45, 2.8, 0.02], ["Sc", -2.45, -2.8, -0.02]], "-1": [["O", -1.28, 0.91, -1.33], ["O", 1.28, -0.9, 1.34], ["O", -1.38, -1.25, 0.93], ["O", 1.39, 1.26, -0.92], ["O", 1.06, -1.52, -1.39], ["O", -1.06, 1.54, 1.4], ["Sc", 0.01, -2.41, 2.07], ["Sc", -0.01, 2.42, -2.06], ["Sc", 2.08, -0.03, -2.43], ["Sc", -2.08, 0.04, 2.44], ["Sc", 2.44, -2.09, -0.03], ["Sc", -2.44, 2.1, 0.04], ["Sc", -2.79, 0.0, -2.43], ["Sc", -2.44, -2.78, 0.0], ["Sc", 2.79, 0.01, 2.44], ["Sc", 2.44, 2.79, 0.01]], "-2": [["O", -1.48, 1.01, 0.88], ["O", 1.04, 0.86, -1.48], ["O", 0.88, -1.5, 1.02], ["O", -1.83, 0.6, -2.0], ["O", -1.99, -1.85, 0.62], ["O", 0.63, -2.02, -1.83], ["Sc", 2.0, 2.33, -0.46], ["Sc", -0.46, 1.97, 2.35], ["Sc", 2.36, -0.49, 1.99], ["O", 0.49, 3.05, 0.84], ["O", 0.84, 0.47, 3.08], ["O", 3.08, 0.82, 0.49], ["Sc", -0.45, 1.95, -2.55], ["Sc", -2.55, -0.47, 1.97], ["Sc", 1.97, -2.57, -0.45], ["Sc", -2.88, 1.6, -0.49]]}}}, "notes": {"on all the methods": ["Charges from +2 to −4 were calculated, in a supercell of 80 atoms whose images lie 9.8 Å apart. There, at one mean-value k-point, away from Γ, VASP relaxed 114 defect structures with PBEsol, and then, with r²SCAN, the best at each charge that the defect held. A relaxation stops, often at its first step in the second functional, once it is predicted to gain under 4 meV more in the first or 8 meV in the second (16 after its first step), and that gain is counted. One that runs out of steps may have up to 50 meV left. The size correction (after Kumagai and Oba) uses a static permittivity of 15.6. Of the structures in PBEsol, 20 began from random distortions on the reported site, at charges of +2, +1, 0, −1 and −2. Where PBEsol left other forms near the best there, the lowest few were relaxed in r²SCAN too. Next, four in PBEsol began from the best structure of a nearby charge. Last, at +1, 16 in PBEsol began with two of the host's O atoms joined. That stage found no clearly lower state that is counted. After all that, one more structure on the reported site was supplied, since other runs of ours suggested a lower state or a further stable charge. At +2 there was one that we had relaxed from the same defect's structure in a like crystal. That one was relaxed in r²SCAN in the first supercell and, if it was sound there, in the larger one, which decides. At +2 it gave no clearly lower state that is counted in r²SCAN. Each of two sites of Sc had its own search through the charges. The numbers here are for the site Sc1, on which the defect costs least in r²SCAN, to within 0.05 eV, at a charge of 0.", "The levels on the other site are only for information, and are from r²SCAN's energies in the first supercell, counted from HSE06's valence-band top. On Sc2 it costs 0.08 eV less in mid-gap, and has (+2/+1) at 0.55 eV; (+1/0) at 0.89 eV; (0/−1) at 1.96 eV; (−1/−2) at 3.77 eV.", "Only the nearest neighbours are listed, so longer bonds may be left out.", "An element's sites are numbered in the order in which the structure lists them.", "Every value leaves out spin–orbit coupling, which in r²SCAN hardly changes the host's gap.", "The host was relaxed with its symmetry kept. On a coarser k-mesh that both codes took, VASP's gap with the supercell's PAW files differs from our DFT code's in HSE06 by −0.010 eV (−0.2%), and in DD-RSH-CAM by +0.015 eV (+0.2%).", "DD-RSH-CAM's share of exact exchange comes from the electronic permittivity in r²SCAN, and wasn't made self-consistent. Fitted to the screening in the random-phase approximation on r²SCAN's bands, its inverse range is 1.45 Å⁻¹.", "The search can still miss a lower structure. In 91 settled defects of a random sample, twelve further random starting structures at each charge that they held lowered the least energy at some Fermi level by over 0.1 eV in 11, in r²SCAN's first supercell. The median of those falls was 0.4 eV (17% of the gap), and the largest 1.9 eV. Counting unstable charges too, 27 of 424 states fell by over 0.1 eV. This record's values include no such further random structures.", "To scale any error here, 0.1 eV is 1.8% of this crystal's gap in HSE06. The tests and other runs of ours that the methods' notes cite mostly used earlier builds of the programs."], "on r²SCAN": ["Aligned by the mean electrostatic potential, HSE06's valence-band top lies 0.68 eV below r²SCAN's, and its conduction-band bottom 0.57 eV above r²SCAN's, whose gap is 4.45 eV with the supercell's settings. Unless it is said below, a deep level stays put while those edges move, so its depth changes by that edge's shift.", "With r²SCAN, VASP also relaxed the states that are stable or nearly so in a larger supercell, of 160 atoms whose images lie 13.9 Å apart, and corrected them likewise. That changed their energies by +0.02 eV at +2, +0.01 eV at +1, 0.00 eV at 0, +0.01 eV at −1 and 0.00 eV at −2. The results include those changes, while the structures and the relaxation that follows a capture are the first cell's. Any other charge takes the change of the nearest one that was repeated. Counting from the valence-band top, the first cell alone gave (+2/+1) at 0.55 eV; (+1/0) at 0.82 eV; (0/−1) at 2.27 eV; (−1/−2) at 3.77 eV.", "At a charge of −2, it has 3 O at 2.00 Å, where Sc had 6 O at 2.12 Å (of which 3 O are now 2.77 to 2.80 Å away), and lies 0.8 Å off the site. At a charge of −1, with one unpaired electron and 68% of the atoms' spin on one Cu, it has 6 O at 2.06 to 2.34 Å, where Sc had 6 O at 2.12 Å. At a charge of 0, with two unpaired electrons and 50% of the atoms' spin on one Cu, it has 6 O at 2.05 Å, where Sc had 6 O at 2.12 Å. At a charge of +1, with one unpaired electron and 82% of the atoms' spin on one Cu and two O, it has 6 O at 1.95 to 2.11 Å, where Sc had 6 O at 2.12 Å. At a charge of +2, it has 6 O at 1.95 Å, where Sc had 6 O at 2.12 Å.", "At a charge of 0 the defect can capture an electron from the conduction-band bottom, which frees 3.42 eV. The atoms then move, by 1.9 amu^½ Å in mass-weighted distance, and give 0.96 eV to phonons, so the emission peaks at 2.46 eV. Of that relaxation, 0.31 eV is the correction for the cell's size, mostly for the ions' polarisation beyond it. The motion and its forces are only those within the cell. By the forces that set off that motion, the phonons' mean energy is 62 meV, and so the Huang–Rhys factor is 15. That makes the band 0.57 eV wide at half its height in the cold, and 0.63 eV at 300 K. The two states' parabolas cross 1.6 eV up, which is the classical barrier to capture without light. Any error in HSE06's gap passes into these energies. Stiff modes rule the phonons' mean energy, so the Huang–Rhys factor is a lower bound. This isn't the light of a transition within Cu's own d or f shells, which wasn't calculated. In our tests of an earlier version of this method in GaN, emission peaks were 0.15 to 0.9 eV too low, or 4 to 26% of its gap.", "Where Cu has a partly filled d or f shell, its levels are less sure, since r²SCAN misplaces such a shell.", "O₂ is taken as no richer than at 1000 K and 1 bar, and all else is at 0 K. With the Fermi level less than 0.03 eV above the valence-band top, or less than 2.12 eV below the conduction-band bottom, its energy is below zero, so it would form until it had pushed the Fermi level back.", "The level (+2/+1) lies inside r²SCAN's own valence band, and would leave the gap if it moved with that edge to HSE06's. By this method, the last hole at a charge of +2 is bound hardly more deeply, if at all, than one that traps itself in the perfect crystal, which gains 0.43 eV with its self-interaction avoided. So it may belong or pass to the host, and that charge may not be stable. HSE06 often makes so wide a gap too narrow, by a few tenths of an eV or, in the widest, by over 2 eV, so levels may lie further from one edge or both than is given, and one just inside the true gap may be missed. The edges' error also passes into the formation energies of charged states, and of those with a shallow or localised carrier.", "The chemical potentials rest on energies at 0 K in r²SCAN, by our DFT code, of the elements, the host and any competing phases, each relaxed within its symmetry and searched for lower magnetic states in small cells. Those phases were picked from lists of known and predicted crystals by earlier calculations and learned potentials' estimates, so one may have been missed. Unmeasured cells that seem to be only the host with a little of the guest weren't counted."], "on HSE06": ["Our DFT code then relaxed the perfect cell and seven of the defect's structures in HSE06, on the same lattice. The perfect cell's atoms moved by up to 0.01 Å, which gained 0.01 eV, and the defect's structures were given the same moves beforehand. The valence-band top and the gap of 5.71 eV are HSE06's by our DFT code for the crystal's own cell, whose atoms were relaxed likewise, but on a k-mesh and with its symmetry kept. That widened the gap by 0.02 eV.", "At a charge of +2, some of the holes are in a bond between the host's own O atoms. In HSE06 the lowest such bond that we found in the perfect crystal, calculated likewise, has its own level (+2/0) 0.59 eV above the valence-band top. The defect's state in HSE06 lies 0.35 eV higher than it would with such holes in such bonds far away, so they are taken as the host's, and that method counts no charge from +2 up. Whether a charge more positive than 0 is stable isn't known.", "At each structure's end our DFT code searched for a lower electronic state, with the net spin free. The atoms were held in that search, so it can miss a state that is lower only once they have moved. For the states that count it found none more than 0.03 eV lower.", "At a charge of +2 the defect was also relaxed from the structure and spin that it has in DD-RSH-CAM, which gave no clearly lower state that it holds tightly. Last, this hybrid relaxed the defect straight from each supplied structure. At +2 that gave the state that counts, whose gain on relaxing is from there.", "With r²SCAN, VASP also relaxed the states that are stable or nearly so in a larger supercell, of 160 atoms whose images lie 13.9 Å apart, and corrected them likewise. That changed their energies by +0.02 eV at +2, +0.01 eV at +1, 0.00 eV at 0, +0.01 eV at −1 and 0.00 eV at −2. HSE06 wasn't run in that cell, and its energies at those charges are given the same changes. Any other charge takes the change of the nearest one that was repeated. But the hybrid's state takes +0.03 eV at +2 instead, which is r²SCAN's change for another of its structures or spins.", "As the Fermi level rises through the gap, the defect's charge seems to go from +2 to 0, then −1, then −2. (+2/0) isn't settled, and came out 0.42 eV above the valence-band top and 5.30 eV below the conduction-band bottom. It takes more than one electron at once, but there the charge +1 lies 0.06 eV higher, so near that a negative U isn't shown. (0/−1) lies 1.77 eV above the valence-band top and 3.94 eV below the conduction-band bottom. (−1/−2) lies 3.92 eV above the valence-band top and 1.79 eV below the conduction-band bottom.", "Counting from the valence-band top, the study from r²SCAN's energies, in HSE06's gap of 5.69 eV on r²SCAN's structure, has (+2/+1) at 0.54 eV; (+1/0) at 0.82 eV; (0/−1) at 2.28 eV; (−1/−2) at 3.77 eV.", "At a charge of −2, it has 3 O at 2.04 Å, where Sc had 6 O at 2.12 Å (of which 3 O are now 2.79 Å away), and lies 0.8 Å off the site. At a charge of −1, with one unpaired electron and 76% of the atoms' spin on one Cu, it has 6 O at 2.06 to 2.33 Å, where Sc had 6 O at 2.12 Å. At a charge of 0, with two unpaired electrons and 53% of the atoms' spin on one Cu, it has 6 O at 2.05 Å, where Sc had 6 O at 2.12 Å. At a charge of +2, with two unpaired electrons and 52% of the atoms' spin on one Cu, it has 6 O at 1.90 to 2.08 Å, where Sc had 6 O at 2.12 Å, and lies 0.3 Å off the site, and one O atom has moved 0.8 Å off its site, and two O have formed a bond of 1.50 Å.", "The defect's own relaxation in HSE06 gained 0.05 eV at +2, 0.03 eV at +1, 0.01 eV at 0, 0.00 eV at −1 and 0.04 eV at −2.", "At a charge of −2 the defect can capture a hole from the valence-band top, which frees 3.92 eV. The atoms then move, by 6.4 amu^½ Å in mass-weighted distance, and give 1.75 eV to phonons, so the emission peaks at 2.17 eV. Of that relaxation, 0.36 eV is the correction for the cell's size, mostly for the ions' polarisation beyond it. The motion and its forces are only those within the cell. By the forces that set off that motion, the phonons' mean energy is 47 meV, and so the Huang–Rhys factor is 37. That makes the band 0.68 eV wide at half its height in the cold, and 0.80 eV at 300 K. The two states' parabolas cross 0.67 eV up, which is the classical barrier to capture without light. Any error in HSE06's gap passes into these energies. Stiff modes rule the phonons' mean energy, so the Huang–Rhys factor is a lower bound. This isn't the light of a transition within Cu's own d or f shells, which wasn't calculated. This hybrid's light, as it's calculated here, wasn't checked against measurement.", "Where Cu has a partly filled d or f shell, its levels are less sure, since its starting structures and spins come mostly from semilocal functionals, and a hybrid too can misplace such a shell.", "HSE06 often makes so wide a gap too narrow, by a few tenths of an eV or, in the widest, by over 2 eV, so levels may lie further from one edge or both than is given, and one just inside the true gap may be missed."], "on DD-RSH-CAM": ["Our DFT code then relaxed the perfect cell and seven of the defect's structures in DD-RSH-CAM, on the same lattice. The perfect cell's atoms moved by up to 0.01 Å, which gained 0.05 eV, and the defect's structures were given the same moves beforehand. The valence-band top and the gap of 7.28 eV are DD-RSH-CAM's by our DFT code for the crystal's own cell, whose atoms were relaxed likewise, but on a k-mesh and with its symmetry kept. That widened the gap by 0.05 eV. DD-RSH-CAM's share of exact exchange falls from 100% at short range to 24% at long range, which is the inverse of the crystal's electronic permittivity, and is half way between at 0.3 Å.", "At a charge of +2, some of the holes are in a bond between the host's own O atoms. In DD-RSH-CAM the lowest such bond that we found in the perfect crystal, calculated likewise, has its own level (+2/0) 1.42 eV above the valence-band top. The defect's state in DD-RSH-CAM lies 0.31 eV higher than it would with such holes in such bonds far away, so they are taken as the host's, and that method counts no charge from +2 up. Whether a charge more positive than 0 is stable isn't known.", "At each structure's end our DFT code searched for a lower electronic state, with the net spin free. The atoms were held in that search, so it can miss a state that is lower only once they have moved. For the states that count it found none more than 0.03 eV lower.", "At a charge of +2 the defect was also relaxed from the structure and spin that it has in HSE06, which gave a lower state than it had until then. Last, this hybrid relaxed the defect straight from each supplied structure. At +2 that gave the state that counts, whose gain on relaxing is from there.", "With r²SCAN, VASP also relaxed the states that are stable or nearly so in a larger supercell, of 160 atoms whose images lie 13.9 Å apart, and corrected them likewise. That changed their energies by +0.02 eV at +2, +0.01 eV at +1, 0.00 eV at 0, +0.01 eV at −1 and 0.00 eV at −2. DD-RSH-CAM wasn't run in that cell, and its energies at those charges are given the same changes. Any other charge takes the change of the nearest one that was repeated. But the hybrid's state takes +0.03 eV at +2 instead, which is r²SCAN's change for another of its structures or spins.", "As the Fermi level rises through the gap, the defect's charge seems to go from +2 to 0, then −1, then −2. (+2/0) isn't settled, and came out 1.26 eV above the valence-band top and 6.01 eV below the conduction-band bottom. It takes more than one electron at once (negative U), and there the charge +1 lies 0.18 eV higher. (0/−1) lies 2.13 eV above the valence-band top and 5.14 eV below the conduction-band bottom. (−1/−2) lies 5.76 eV above the valence-band top and 1.51 eV below the conduction-band bottom.", "Counting from the valence-band top, the study from r²SCAN's energies, in HSE06's gap of 5.7 eV, has (+2/+1) at 0.54 eV; (+1/0) at 0.82 eV; (0/−1) at 2.28 eV; (−1/−2) at 3.77 eV. That puts (+2/+1) 5.16 eV, (+1/0) 4.87 eV, (0/−1) 3.42 eV and (−1/−2) 1.93 eV below HSE06's conduction-band bottom.", "At a charge of −2, it has 3 O at 2.08 Å, where Sc had 6 O at 2.12 Å (of which 3 O are now 2.69 Å away), and lies 0.6 Å off the site. At a charge of −1, with one unpaired electron and 88% of the atoms' spin on one Cu, it has 6 O at 2.07 to 2.32 Å, where Sc had 6 O at 2.12 Å. At a charge of 0, with two unpaired electrons and 67% of the atoms' spin on one Cu, it has 6 O at 2.02 Å, where Sc had 6 O at 2.12 Å. At a charge of +2, with two unpaired electrons and 66% of the atoms' spin on one Cu, it has 6 O at 1.89 to 2.05 Å, where Sc had 6 O at 2.12 Å, and lies 0.3 Å off the site, and one O atom has moved 0.8 Å off its site, and two O have formed a bond of 1.48 Å.", "The defect's own relaxation in DD-RSH-CAM gained 0.12 eV at +2, 0.57 eV at +1, 0.04 eV at 0, 0.02 eV at −1 and 0.13 eV at −2.", "At a charge of 0 the defect can capture an electron from the conduction-band bottom, which frees 5.14 eV. The atoms then move, by 2.1 amu^½ Å in mass-weighted distance, and give 1.48 eV to phonons, so the emission peaks at 3.66 eV. Of that relaxation, 0.35 eV is the correction for the cell's size, mostly for the ions' polarisation beyond it. The motion and its forces are only those within the cell. By the forces that set off that motion, the phonons' mean energy is 70 meV, and so the Huang–Rhys factor is 21. That makes the band 0.76 eV wide at half its height in the cold, and 0.81 eV at 300 K. The two states' parabolas cross 2.3 eV up, which is the classical barrier to capture without light. Any error in DD-RSH-CAM's gap passes into these energies. Stiff modes rule the phonons' mean energy, so the Huang–Rhys factor is a lower bound. This isn't the light of a transition within Cu's own d or f shells, which wasn't calculated. This hybrid's light, as it's calculated here, wasn't checked against measurement.", "Where Cu has a partly filled d or f shell, its levels are less sure, since its starting structures and spins come mostly from semilocal functionals, and a hybrid too can misplace such a shell.", "In our tests on oxides of Zn, Cd or main-group metals, DD-RSH-CAM's gap was usually wider than the measured one, in nine of them by 0.7 eV on average. So this gap may be too wide, and levels may lie nearer one edge or both than is given."]}, "run_times": ["HSE06 single point, with a search for lower states, in our DFT code (80 atoms): 18 s on one H200.", "HSE06 relaxation, with a search for lower states, in our DFT code (80 atoms): 15 s on one H200.", "HSE06 band edges of the host in our DFT code (40 atoms): 44 s on 16 vCPUs (AMD EPYC).", "HSE06 relaxation of the host's own cell in our DFT code (40 atoms): 368 s on 8 vCPUs (Intel Xeon).", "HSE06 band edges of the host in our DFT code (40 atoms): 79 s on 8 vCPUs (AMD EPYC).", "HSE06 relaxation, with a search for lower states, in our DFT code, 6 runs (80 atoms): 631 to 4,531 s each on 8 vCPUs (AMD EPYC, Intel Xeon).", "DD-RSH-CAM single point, with a search for lower states, in our DFT code, 2 runs (80 atoms): 509 to 4,688 s each on 8 vCPUs (AMD EPYC, Intel Xeon).", "DD-RSH-CAM relaxation, with a search for lower states, in our DFT code, 7 runs (80 atoms): 453 to 10,629 s each on 8 vCPUs (AMD EPYC, Intel Xeon).", "DD-RSH-CAM band edges of the host in our DFT code, 2 runs (40 atoms): 67 to 193 s each on 16 vCPUs (AMD EPYC, Intel Xeon).", "DD-RSH-CAM relaxation of the host's own cell in our DFT code (40 atoms): 847 s on 8 vCPUs (Intel Xeon).", "HSE06 relaxation, with a search for lower states, in our DFT code (80 atoms): 33 s on one H100.", "HSE06 single point, with a search for lower states, in our DFT code (80 atoms): 3,109 s on 8 vCPUs (Intel Xeon).", "DD-RSH-CAM relaxation, with a search for lower states, in our DFT code (80 atoms): 56 s on one H100.", "HSE06 single point of a reference in our DFT code, 2 runs (1 to 2 atoms): 34 to 38 s each on 8 vCPUs (AMD EPYC).", "r²SCAN single point, with a search for lower states, in our DFT code, 6 runs (80 atoms): 55 to 240 s each on 8 vCPUs (AMD EPYC, Intel Xeon).", "r²SCAN single point of a reference in our DFT code, 2 runs (1 to 2 atoms): 4 to 11 s each on 8 vCPUs (AMD EPYC).", "G₀W₀ of the host in our DFT code (40 atoms): 17 s on 16 vCPUs (AMD EPYC).", "G₀W₀ of a doped supercell in our DFT code, 2 runs (80 atoms): 74 to 86 s each on 16 vCPUs (Intel Xeon)."]}